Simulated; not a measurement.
{"property": "binding energies and charge levels of a defect pair", "host": "α-quartz SiO₂", "formula": "SiO2", "space_group": "P3_221", "defect": "Ga on a site of Si next to an interstitial Na", "symbol": "Ga_Si–Na_i", "method": "The defects' values and the gaps are calculated by DFT, and not measured. The main ones are the hybrid HSE06's, with PBE0's and r²SCAN's beside them where those were obtained. The program is the DFT code, a plane-wave PAW code, at 420 eV, with one mean-value k-point in each supercell. In every functional the cell is held at r²SCAN's lattice, and the host's sites and the distances between them are r²SCAN's. At each charge r²SCAN relaxed many starts in the small cell (sites, bonds made or broken, spins and random moves), and the best of those in the main cell. HSE06 then relaxed the best few at the charges that might be stable, with further starts where a carrier might settle on one atom. PBE0, whose gap is wider, relaxed HSE06's lowest states again. Charged cells have Kumagai and Oba's correction (Phys. Rev. B 89, 195205), by our own code, with the static permittivity. Band edges are the perfect crystal's in the same functional, a hybrid's from a coarse mesh plus r²SCAN's change to a fine one, and they aren't shifted to the measured gap. As a check of the size, r²SCAN's lowest structures were relaxed again in the large cell. There is no spin–orbit coupling, dispersion term or vibrational energy. Each run's spin is collinear and fixed. Open shells with no net spin were tried only on dangling bonds in a covalent crystal, or where some moments had turned over by themselves. Holes on separate anions were mostly tried only with parallel spins, so their net spin is undecided.", "known_error": "Against 60 measured levels of pairs, most of them in Si and none a deep one in an oxide, this method's HSE06 missed by 0.09 eV on average and by at most 0.42, so close levels or spins may be in the wrong order, and 14 of the 60 came out metastable or at or beyond a band's edge. Against 18 measured binding energies HSE06 missed by 0.21 eV on average and by at most 0.74, nearly always binding too strongly. Other functionals' values weren't checked against measurements. Levels in wide-gap oxides and nitrides are probably less sure, since they move with the share of exact exchange. The large cell moved about 95% of r²SCAN's levels and bindings by 0.09 eV or less, though it tends to move a layered host's further. Searching 61 defects again, with three times the random moves, found a lower state in HSE06 for 5 of them, by 0.2 to 0.5 eV, and at 7 of 183 stable charges.", "definitions": "The two parts are nearest neighbours of their kinds of site, and an interstitial lies beside its partner or on an atom beside it. A binding energy is the separate parts' energy less the pair's, so it's positive where they attract. At a fixed charge the parts share it in the cheapest way that their counted states allow, which may leave a hole (h⁺) or an electron (e⁻) to the crystal. At a given Fermi level each has its own stable charge, and electrons come and go at that level. A neutral defect is the lowest of its neutral state and its charged ones with their carriers given to the crystal, at the band's edge or self-trapped. Each charge has the lowest sites, shape and spin that were found for it, so a level may join states on unlike sites. Levels are thermodynamic. Stable charges, structures and unlabelled values are HSE06's. A level at or just beyond an edge is of a localised state, and may lie inside the real gap, above all where HSE06's is too narrow. Another functional's values are for the same charges, from its own valence band, and may lie outside its own gap. They're left out where no such state was obtained in it, or its lowest isn't counted. A state isn't counted if a carrier has over 30% of its weight spread on the far half of the atoms, so shallow, hydrogen-like levels are missing, and such a donor or acceptor shows as charged across the gap. Nor is one in which the host breaks down at an extreme charge, by joining its anions with more holes than the parts bring or by further atoms leaving their sites, though most that have a milder charge's shape do count, as do most pairs with v_O at +2. Such states weren't searched in full. A state's energy is its cell's less the perfect cell's, with its electrons exchanged at the valence band's top and no reservoir for its atoms. Its nearest atoms are in Å from its middle. An atom's moment is the spin in its share of the cell, which can be a neighbour's dangling bond's. A small v is a vacancy.", "notes_with_values_in_HSE06_unless_they_name_another_method": ["Some of these results are doubtful; see the notes after them."], "band_gap_eV": {"HSE06": 7.78, "PBE0": 8.55, "r2SCAN": 6.6}, "binding_energies": {"at_fixed_charge": [{"reaction": "Ga_Si(0) + Na_i(+1) → Ga_Si–Na_i(+1)", "binding_eV": {"HSE06": 0.37, "PBE0": 0.37, "r2SCAN": 0.36, "r2SCAN_in_the_large_cell": 0.36}}, {"reaction": "Ga_Si(-1) + Na_i(+1) → Ga_Si–Na_i(0)", "binding_eV": {"HSE06": 1.24, "PBE0": 1.24, "r2SCAN": 1.23, "r2SCAN_in_the_large_cell": 1.22}}, {"reaction": "Ga_Si(-1) + Na_i(-1) → Ga_Si–Na_i(-2)", "binding_eV": {"HSE06": 0.52, "PBE0": 0.52, "r2SCAN": 0.52, "r2SCAN_in_the_large_cell": 0.32}}], "by_fermi_level_in_HSE06": [{"fermi_level": "the valence band's top", "reaction": "Ga_Si(+1) + Na_i(+1) + e⁻ → Ga_Si–Na_i(+1)", "binding_eV": {"HSE06": 0.22}}, {"fermi_level": "mid-gap", "reaction": "Ga_Si(-1) + Na_i(+1) → Ga_Si–Na_i(0)", "binding_eV": {"HSE06": 1.24}}, {"fermi_level": "the conduction band's bottom", "reaction": "Ga_Si(-1) + Na_i(-1) → Ga_Si–Na_i(-2)", "binding_eV": {"HSE06": 0.52}}], "between_neutral_defects_in_HSE06": {"binding_eV": {"HSE06": 7.25}, "with_their_carriers_in_the_crystal": []}}, "stable_charges_in_HSE06": [1, 0, -2], "charge_transition_levels": [{"transition": "(+1/0)", "above_valence_band_eV": {"HSE06": 0.51, "PBE0": 0.9, "r2SCAN": -0.08, "r2SCAN_in_the_large_cell": -0.04}, "below_conduction_band_in_HSE06_eV": 7.27}, {"transition": "(0/-2)", "above_valence_band_eV": {"HSE06": 7.14, "PBE0": 7.53, "r2SCAN": 6.25, "r2SCAN_in_the_large_cell": 6.33}, "below_conduction_band_in_HSE06_eV": 0.64}], "levels_of_metastable_charges_between": [{"transition": "(-1/-2)", "above_valence_band_eV": {"HSE06": 4.31, "r2SCAN": 3.5}, "below_conduction_band_in_HSE06_eV": 3.47}], "parts_alone": {"Ga_Si": {"stable_charges_in_HSE06": [1, 0, -1], "charge_transition_levels": [{"transition": "(+1/0)", "above_valence_band_eV": {"HSE06": 0.15, "PBE0": 0.53, "r2SCAN": -0.18, "r2SCAN_in_the_large_cell": -0.16}, "below_conduction_band_in_HSE06_eV": 7.63}, {"transition": "(0/-1)", "above_valence_band_eV": {"HSE06": 1.38, "PBE0": 1.77, "r2SCAN": 0.79, "r2SCAN_in_the_large_cell": 0.81}, "below_conduction_band_in_HSE06_eV": 6.4}]}, "Na_i": {"stable_charges_in_HSE06": [1, -1], "charge_transition_levels": [{"transition": "(+1/-1)", "above_valence_band_eV": {"HSE06": 6.78, "PBE0": 7.18, "r2SCAN": 5.89, "r2SCAN_in_the_large_cell": 5.88}, "below_conduction_band_in_HSE06_eV": 1.0}], "levels_of_metastable_charges_between": [{"transition": "(+1/0)", "above_valence_band_eV": {"HSE06": 7.39, "r2SCAN": 6.42}, "below_conduction_band_in_HSE06_eV": 0.39}, {"transition": "(0/-1)", "above_valence_band_eV": {"HSE06": 6.17, "r2SCAN": 5.37}, "below_conduction_band_in_HSE06_eV": 1.62}]}}, "states": [{"method": "HSE06", "charge": 2, "stable_for_fermi_levels_eV": null, "net_spin_μB": 2, "structure": "One Ga lies on a 4-fold site of Si, with 4 O at 1.76 to 1.90 Å. One Na lies between the sites, with 6 O at 2.18 to 2.50 Å and 1 Si at 2.78 Å. Those two atoms are 3.33 Å apart. Its largest moments, in μB, are 0.76 on O, 0.76 on O and 0.12 on O.", "energy_eV": {"HSE06": -4631.714}, "of_which_Kumagai_Oba_correction_eV": 1.568}, {"method": "HSE06", "charge": 1, "stable_for_fermi_levels_eV": [0.0, 0.51], "net_spin_μB": 1, "structure": "One Ga lies on a 4-fold site of Si, with 4 O at 1.75 to 1.97 Å. One Na lies between the sites, with 6 O at 2.18 to 2.58 Å and 1 Si at 2.82 Å. Those two atoms are 3.19 Å apart. Its largest moments, in μB, are 0.82 on O.", "energy_eV": {"HSE06": -4632.328}, "of_which_Kumagai_Oba_correction_eV": 0.458, "nearest_atoms": ["Ga -0.58 -0.81 1.25", "Na 0.58 0.81 -1.25", "O -1.40 -1.48 2.64", "O 0.00 -1.79 -0.12", "O -1.00 0.75 0.46", "O 1.25 -0.45 1.91", "O 2.53 -0.17 -1.21", "O -1.25 1.95 -1.78"], "next_state_found": {"method": "HSE06", "higher_by_eV": {"HSE06": 0.05}, "net_spin_μB": 1, "structure": "One Ga lies 0.36 Å from a 4-fold site of Si, with 4 O at 1.74 to 1.94 Å. One Na lies between the sites, with 6 O at 2.17 to 2.60 Å. Those two atoms are 2.88 Å apart. Its largest moments, in μB, are 0.84 on O."}}, {"method": "HSE06", "charge": 0, "stable_for_fermi_levels_eV": [0.51, 7.14], "net_spin_μB": 0, "structure": "One Ga lies 0.39 Å from a 4-fold site of Si, with 4 O at 1.77 to 1.85 Å. One Na lies between the sites, with 6 O at 2.15 to 2.71 Å. Those two atoms are 2.87 Å apart.", "energy_eV": {"HSE06": -4631.815}, "of_which_Kumagai_Oba_correction_eV": 0, "nearest_atoms": ["Ga 0.64 1.26 -0.26", "Na -0.64 -1.26 0.26", "O 0.04 2.74 -1.02", "O 2.28 1.41 0.39", "O -0.50 0.72 1.09", "O 0.52 -0.22 -1.36", "O -0.63 -3.44 0.39"], "next_state_found": {"method": "HSE06", "higher_by_eV": {"HSE06": 0.11}, "net_spin_μB": 0, "structure": "One Ga lies on a 4-fold site of Si, with 4 O at 1.78 to 1.84 Å. One Na lies between the sites, with 6 O at 2.17 to 2.68 Å and 1 Si at 2.76 Å. Those two atoms are 2.96 Å apart."}}, {"method": "HSE06", "charge": -1, "stable_for_fermi_levels_eV": null, "net_spin_μB": 1, "structure": "One O lies between the sites, with 1 Si at 1.65 Å. One Ga lies 0.59 Å from a 4-fold site of Si, with 3 O at 1.82 to 1.89 Å and 1 Si at 2.40 Å. One Na lies between the sites, with 6 O at 2.16 to 2.61 Å and 1 Si at 2.77 Å. One O lies between the sites, with 2 Si at 1.59 to 1.75 Å and 1 Na at 2.29 Å. A 2-fold site of O is empty, 1.07 Å from the Ga and 3.83 Å from the Na. A 2-fold site of O is empty, 1.14 Å from the O, 5.67 Å from the Ga and 3.14 Å from the Na. The two empty sites are 6.71 Å apart. Its largest moments, in μB, are 0.84 on O and 0.13 on O.", "energy_eV": {"HSE06": -4621.842}, "of_which_Kumagai_Oba_correction_eV": 0.205}, {"method": "HSE06", "charge": -2, "stable_for_fermi_levels_eV": [7.14, 7.78], "net_spin_μB": 0, "structure": "One O lies between the sites, with 2 Si at 1.65 to 1.72 Å. One Ga lies 0.51 Å from a 4-fold site of Si, with 3 O at 1.83 to 1.88 Å and 1 Si at 2.41 Å. One Na lies between the sites, with 7 O at 2.21 to 2.81 Å. A 2-fold site of O is empty, 1.14 Å from the Ga and 3.99 Å from the Na.", "energy_eV": {"HSE06": -4617.533}, "of_which_Kumagai_Oba_correction_eV": 1.025, "nearest_atoms": ["O -4.30 -0.50 -1.81", "Ga 1.84 0.71 0.81", "Na -0.43 -0.94 -0.22", "Si 3.71 0.37 2.29", "Si -3.03 -1.48 -1.38", "Si -5.60 0.06 -2.79", "O 1.14 2.15 -0.09", "O 0.31 0.12 1.71", "O 1.71 -0.56 -0.57", "O -1.80 -2.65 -0.47", "O -2.76 -0.59 0.02", "O -2.14 1.17 1.72"]}], "search": {"charges_tried": [-4, -3, -2, -1, 0, 1, 2], "r2SCAN_relaxations_in_the_small_cell": 470, "r2SCAN_relaxations_in_the_main_cell": 58, "HSE06_relaxations": 19}, "host_crystal": {"lattice": "relaxed in r²SCAN", "primitive_cell_Å": ["4.9208 0.0000 0.0000", "-2.4604 4.2615 0.0000", "0.0000 0.0000 5.4165"], "atoms_Å": ["Si 2.3079 0.0000 3.6110", "Si -1.1539 1.9987 1.8055", "Si 1.3064 2.2628 0.0000", "O -1.0889 3.1153 2.9720", "O 0.3069 1.7608 1.1665", "O 0.7820 3.6469 4.7775", "O 3.2424 0.6146 2.4444", "O 1.3715 1.1462 4.2499", "O 2.7673 2.5007 0.6389"], "static_permittivity_in_r2SCAN_xx_yy_zz": [4.4, 4.4, 4.6], "supercells": {"small": {"atoms": 72, "nearest_image_Å": 10.1}, "main": {"atoms": 144, "nearest_image_Å": 13, "matrix": [[-2, 1, 0], [-2, -3, 0], [2, 1, 2]], "k_point": [0.23, -0.23, -0.25]}, "large": {"atoms": 288, "nearest_image_Å": 16.9}}}, "notes_on_the_results": {"notes_with_values_in_HSE06_unless_they_name_another_method": ["Ga_Si–Na_i(-2) has more of the host's atoms off their sites than at 0, so its further carriers may be held by the rearranged host as much as by the defect.", "Ga_Si–Na_i(-2) moves, in r²SCAN, by +0.21 eV in the large cell, so its energy isn't converged with the size.", "Ga_Si–Na_i(-2) has more electrons than such parts usually hold, near the conduction band, so some may be the host's own.", "Na_i(-1) has more of the host's atoms off their sites than at +1, so its further carriers may be held by the rearranged host as much as by the defect."]}, "run_times": ["search of many r²SCAN relaxations, four at a time, in the small cell, 10 runs (72 to 73 atoms): 738 to 1,887 s each on 16 vCPUs (AMD EPYC).", "r²SCAN relaxation, in the main cell, 59 runs: 29 to 352 s each on 8 vCPUs (AMD EPYC, Intel Xeon).", "HSE06 band edges, in the primitive cell (9 atoms): 14 s on 32 vCPUs (AMD EPYC).", "r²SCAN band edges, in the primitive cell, 2 runs (9 atoms): 5 to 16 s each on 32 vCPUs (AMD EPYC).", "HSE06 relaxation, in the main cell, 20 runs: 5 to 19 s each on one H100.", "r²SCAN relaxation, in the large cell: 27 s on 32 vCPUs (AMD EPYC).", "r²SCAN relaxation, in the large cell, 3 runs: 6 to 10 s each on one H100.", "PBE0 relaxation, in the main cell, 4 runs: 5 to 10 s each on one H100.", "PBE0 band edges, in the primitive cell (9 atoms): 12 s on 32 vCPUs (AMD EPYC)."]}